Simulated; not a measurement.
{"formula": "TiNiIrZn", "space_group": "I-4m2", "property": "core-level shift in X-ray photoemission", "of": {"line": "Ni 2p", "reference": "NiAl, in space group 221"}, "method": {"name": "r²SCAN without spin–orbit coupling, with a core electron lifted to the Fermi level on one atom in a supercell of 32 atoms, and the valence electrons relaxed (ΔSCF). Our own script subtracts the reference crystal's result", "program": "VASP 6.6.1", "known_error": "In our tests on 43 lines of metals it missed the measured shifts by 0.3 eV on average, and Pd's and Pt's in intermetallics were about 0.6 too high."}, "notes": ["A positive shift is a higher binding energy than the reference's. The initial-state part is from the level's depth in the ground state, and the screening part is positive where the hole is screened less well than in the reference. Satellites, vibrations and surfaces are left out.", "The level's depth is from the crystal's own cell, and the screening part from two runs of the supercell with the same settings, with the hole and without. There the hole's atom is a species of its own, and the others may have softer PAW files.", "The reference was calculated at its measured structure."], "structure": {"cell": {"a": 3.943, "c": 6.837}, "sites": [["Ti", "2a", 0, 0, 0], ["Ni", "2c", 0, 0.5, 0.25], ["Ir", "2d", 0, 0.5, 0.75], ["Zn", "2b", 0, 0, 0.5]], "relaxed_in": "r²SCAN", "starting_structure": "a calculated one from the Alexandria database"}, "values": {"binding_energy_from_the_fermi_level_eV": 852.59, "binding_energy_shift_eV": -0.21, "initial_state_part_eV": 0.03, "screening_part_eV": -0.24, "counted_from": "the Fermi level", "reference_counted_from": "the Fermi level"}, "ground_state": {"method": "r²SCAN", "program": "our DFT code", "energy_above_hull_meV_per_atom": 0, "magnetic_order": "none"}, "repeats": [{"of": "a core-hole calculation", "report": ["Binding energies of Ni 2p3/2 by our DFT code in r²SCAN, with a hole in the same supercell and on the same scale: Ni 852.58 eV. Their zero is corrected by VASP's finer mesh of k-points, so this doesn't check where that lies. Less VASP's initial-state estimate, they leave a mean screening shift of −0.25 eV. Whether the crystal is treated as a metal is taken from VASP.", "The second screening shift is our DFT code's whole shift less VASP's initial-state estimate, so it includes any difference between the codes' ground-state levels."], "run_times": {"this_calculation": ["Our DFT code, r²SCAN ΔSCF core-level binding energy from a ground state and a core-hole run, 2 runs (32 atoms): 51 s (4×4×4 k-mesh) and 59 s (75 k-points) on 16 vCPUs."]}}], "run_times": {"this_property": ["Its runs, timed or not, include those on its reference."]}}